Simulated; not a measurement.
{"formula": "La2MnSnSe5", "space_group": "Cmc2_1", "property": "relaxed structure and formation energy", "method": {"name": "r²SCAN+rVV10", "program": "dft"}, "notes": ["A learned potential took the relaxation's first steps, and DFT finished it. No distortion of lower symmetry was looked for, except any that an order of spins or orbitals brings, so the crystal may be unstable against one.", "The values with spin–orbit coupling rest on a further run, with no atom moved and the spins started along c. All the others leave it out.", "The hull is built from a list of measured and predicted phases of these elements, in the same method. Most of those were relaxed by a learned potential and then loosely by DFT, which in a few left the potential's cell as it was.", "In our tests the cohesive energies of 22 transition metals missed by 0.4 eV per atom on average, and a compound carries its elements' errors in proportion.", "A label such as La1 counts that element's sites, in the structure's order.", "Our list of phases has no other structure of this formula, so none was compared.", "Its gap is called direct or indirect in the zone of the magnetic cell, which is twice as large as the crystal's primitive cell and folds its bands.", "Without a U, the gap in r²SCAN+rVV10 of a compound with moments on an open d shell can be several times too narrow.", "r²SCAN+rVV10 can choose the wrong magnetic order, or give one to a crystal that really has none."], "structure": {"cell": {"a": 4.202, "b": 17.714, "c": 12.548}, "sites": [["La", "4a", 0, 0.1141, 0], ["La", "4a", 0, 0.1324, 0.3548], ["Mn", "4a", 0, 0.4574, 0.2689], ["Sn", "4a", 0, 0.1825, 0.6539], ["Se", "4a", 0, 0.004, 0.1898], ["Se", "4a", 0, 0.2873, 0.9947], ["Se", "4a", 0, 0.3226, 0.3332], ["Se", "4a", 0, 0.336, 0.6755], ["Se", "4a", 0, 0.4844, 0.9501]], "relaxed_in": "r²SCAN+rVV10", "before_relaxation": {"source": "a calculated one from the Alexandria database", "space_group": "Cmc2_1", "cell": {"a": 4.224, "b": 17.804, "c": 12.674}, "sites": [["La", "4a", 0, 0.115, 0], ["La", "4a", 0, 0.13, 0.3515], ["Mn", "4a", 0, 0.4563, 0.2712], ["Sn", "4a", 0, 0.1817, 0.6534], ["Se", "4a", 0, 0.0021, 0.1877], ["Se", "4a", 0, 0.2891, 0.9923], ["Se", "4a", 0, 0.3225, 0.3353], ["Se", "4a", 0, 0.338, 0.6743], ["Se", "4a", 0, 0.4851, 0.949]]}}, "values": {"formation_energy_eV_per_atom": -1.583, "energy_above_hull_meV_per_atom": 39, "cohesive_energy_eV_per_atom": 4.79, "band_gap_eV": 0.71, "gap_is_direct": false, "least_direct_gap_eV": 0.76, "density_g_per_cm3": 6.02, "volume_Å3_per_atom": 25.95, "magnetic_order": "antiferromagnetic", "kind_of_order_is_decided_in_this_method": true, "net_moment_μB_per_formula_unit": 0.0, "formation_energy_with_spin_orbit_eV_per_atom": -1.58, "band_gap_with_spin_orbit_eV": 0.7, "dimensions_of_bonding": 3, "is_polar": true, "nearest_neighbours_Å": {"Mn–Se": 2.47, "Sn–Se": 2.73, "La–Se": 3.07}, "neighbours": {"La1 and La2": "8 Se at 3.07 to 3.38 Å", "Mn": "4 Se (2 at 2.47, 1 at 2.50 and 1 at 2.52 Å) [MnSe₄, with angles of 96, 103, 116 and 117°]", "Sn": "6 Se at 2.73 to 3.33 Å [SnSe₆ octahedron, uneven bonds, angles 83 to 106°]", "Se1": "2 Mn at 2.47 Å (117° apart), 2 La at 3.08 Å and 1 Sn at 3.33 Å", "Se2": "2 Sn at 2.95 Å and 3 La (1 at 3.07 and 2 at 3.09 Å)", "Se3": "1 Mn at 2.52 Å, 2 Sn at 3.08 Å and 3 La (2 at 3.17 and 1 at 3.38 Å)", "Se4": "1 Sn at 2.73 Å and 4 La (2 at 3.13 and 2 at 3.17 Å)", "Se5": "1 Mn at 2.50 Å and 4 La at 3.18 Å"}, "shortest_distances_of_other_pairs_Å": {"Mn–Sn": 3.55, "La–Mn": 3.8, "La–Sn": 3.86}, "lowest_mixture_of_other_formulas": [{"formula": "La2Se3", "space_group": "Pnma", "share_of_atoms": 0.556, "formation_energy_eV_per_atom": -2.356, "structure_is_by_analogy": true}, {"formula": "MnSe", "space_group": "P6_3/mmc", "share_of_atoms": 0.222, "formation_energy_eV_per_atom": -0.93, "structure_is_from": "the Materials Project"}, {"formula": "SnSe", "space_group": "Pnma", "share_of_atoms": 0.222, "formation_energy_eV_per_atom": -0.478, "structure_is_from": "the Materials Project"}], "energy_above_that_mixture_meV_per_atom": 39}, "notes_on_the_results": {"notes": ["Through its 8 Se, La1 shares faces with 3 La, edges with 3 La, 2 Mn and 3 Sn, and corners with 4 La, 2 Mn and 3 Sn. Through its 8 Se, La2 shares faces with 3 La, edges with 3 La, 2 Mn and 3 Sn, and corners with 4 La, 1 Mn and 3 Sn. Through its 4 Se, Mn shares edges with 4 La and 2 Sn, and corners with 3 La and 2 Mn (Mn–Se–Mn 117°). Through its 6 Se, Sn shares edges with 6 La, 2 Mn and 2 Sn, and corners with 6 La.", "The formation energy is relative to double hcp La, antiferromagnetic δ-Mn (lower in r²SCAN+rVV10 than its usual form), grey Sn and trigonal Se."], "on_the_method": {"known_error": "On compounds with a large volume per atom in our tests, it missed measured formation enthalpies by 0.06 eV per atom and volumes by 1.7% on average. Its competing phases and elements may have used any of our builds. Put on one zero, their energies agreed within 0.13 meV per atom in nine of ten, but about one magnetic run in fifty ended in another state."}}, "run_times": {"relaxation_and_ground_state": ["The learned potential PET-OMat, first guess at the structure, which DFT may not use (18 atoms): 8 s on 4 vCPUs (Intel Xeon).", "r²SCAN+rVV10 single point (18 atoms, 24 k-points, spin-polarised): 48 s on 4 vCPUs (AMD EPYC).", "r²SCAN+rVV10 single point, 14 runs (spin-polarised): from 14 s (18 atoms, 81 k-points, light settings) to 58 s (36 atoms, 48 k-points) on 16 vCPUs (AMD EPYC), summing to 7.3 min.", "r²SCAN+rVV10 relaxation, 2 runs (spin-polarised): 52 s (18 atoms, 81 k-points, 6 steps) and 67 s (36 atoms, 24 k-points, 7 steps) on 16 vCPUs (AMD EPYC).", "r²SCAN+rVV10 single point with band energies, 3 runs (36 atoms, spin-polarised): from 51 s (12 k-points, bands at 15 k-points) to 4.0 min (48 k-points, bands at 79 k-points) on 16 vCPUs (AMD EPYC), summing to 8.2 min.", "r²SCAN+rVV10+SOC single point with band energies (36 atoms, 12 k-points, bands at 15 k-points): 3.2 min on 16 vCPUs (AMD EPYC).", "Together these used 5.6 vCPU-hours."]}}